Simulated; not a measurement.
{"formula": "Mg3Hg", "space_group": "P6_3/mmc", "property": "shifts of the vibrations at Γ with pressure", "method": {"name": "harmonic modes at Γ, from force constants by perturbation theory in r²SCAN, in cells with 2% less and more volume, with the shape and atoms relaxed", "program": "The DFT code, with our own scripts for the modes and their slopes", "known_error": "In our only test on a metal, Sb, the slope was nearly twice the measured one, while in 14 insulators without moments, half of 62 measured slopes, all under 10 cm⁻¹ per GPa, were met within 0.4."}, "notes": ["A Grüneisen parameter is −d ln ν/d ln V, and a slope is that times the frequency over the bulk modulus, both at zero pressure and 0 K.", "A line whose frequency is imaginary or zero is given no shift.", "Under 50 cm⁻¹ neither a Grüneisen parameter nor a slope counts as a value, since a small error in the forces can change them much.", "In our tests, two codes' Grüneisen parameters differed by up to 0.15 for lines above 170 cm⁻¹, and mostly by up to 0.4 for those from 90 to 150, and none under 90 was compared. For a line near 90 cm⁻¹ that pressure softens fast, they were −5.9 and −4.4.", "A negative frequency is an imaginary one.", "The k-points can move a metal's low modes far: in our tests a denser mesh raised one by half in one metal, and made a large imaginary one real in another.", "The values leave out spin–orbit coupling."], "caution": "Some of these results are doubtful; see the notes after them.", "structure": {"cell": {"a": 4.82, "c": 8.598}, "sites": [["Mg", "2b", 0, 0, 0.25], ["Mg", "4f", "1/3", "2/3", 0.5781], ["Hg", "2c", "1/3", "2/3", 0.25]], "relaxed_in": "r²SCAN", "starting_structure": "a calculated one from the Materials Project"}, "values": {"highest_mode_slope_cm-1_per_GPa": null, "highest_mode_gruneisen_parameter": null, "least_gruneisen_parameter_of_modes_from_50_cm-1": null, "modes": [{"frequency_cm-1": -84, "symmetry": "B1g", "allowed_in": "neither Raman nor infrared", "gruneisen_parameter": null, "slope_cm-1_per_GPa": null, "kinetic_energy_and_motion": "Mg 77%, Hg 23%"}, {"frequency_cm-1": 43, "symmetry": "E2g", "allowed_in": "Raman", "gruneisen_parameter": null, "slope_cm-1_per_GPa": null, "kinetic_energy_and_motion": "Hg 92%"}, {"frequency_cm-1": 87, "symmetry": "B1g", "allowed_in": "neither Raman nor infrared", "gruneisen_parameter": null, "slope_cm-1_per_GPa": null, "kinetic_energy_and_motion": "Hg 74%, Mg 26%"}, {"frequency_cm-1": 99, "symmetry": "A2u", "allowed_in": "infrared", "gruneisen_parameter": null, "slope_cm-1_per_GPa": null, "kinetic_energy_and_motion": "Mg 85%, Hg 15%"}, {"frequency_cm-1": 112, "symmetry": "E2u", "allowed_in": "neither Raman nor infrared", "gruneisen_parameter": null, "slope_cm-1_per_GPa": null, "kinetic_energy_and_motion": "Mg 100%"}, {"frequency_cm-1": 115, "symmetry": "E1u", "allowed_in": "infrared", "gruneisen_parameter": null, "slope_cm-1_per_GPa": null, "kinetic_energy_and_motion": "Mg 77%, Hg 23%"}, {"frequency_cm-1": 192, "symmetry": "A2u", "allowed_in": "infrared", "gruneisen_parameter": null, "slope_cm-1_per_GPa": null, "kinetic_energy_and_motion": "Mg 89%"}, {"frequency_cm-1": 196, "symmetry": "E2g", "allowed_in": "Raman", "gruneisen_parameter": null, "slope_cm-1_per_GPa": null, "kinetic_energy_and_motion": "Mg 94%"}, {"frequency_cm-1": 206, "symmetry": "E1g", "allowed_in": "Raman", "gruneisen_parameter": null, "slope_cm-1_per_GPa": null, "kinetic_energy_and_motion": "Mg 100%"}, {"frequency_cm-1": 218, "symmetry": "B1g", "allowed_in": "neither Raman nor infrared", "gruneisen_parameter": null, "slope_cm-1_per_GPa": null, "kinetic_energy_and_motion": "Mg 97%"}, {"frequency_cm-1": 256, "symmetry": "E1u", "allowed_in": "infrared", "gruneisen_parameter": null, "slope_cm-1_per_GPa": null, "kinetic_energy_and_motion": "Mg 97%"}, {"frequency_cm-1": 262, "symmetry": "E2g", "allowed_in": "Raman", "gruneisen_parameter": null, "slope_cm-1_per_GPa": null, "kinetic_energy_and_motion": "Mg 98%"}, {"frequency_cm-1": 278, "symmetry": "A1g", "allowed_in": "Raman", "gruneisen_parameter": null, "slope_cm-1_per_GPa": null, "kinetic_energy_and_motion": "Mg 100%"}, {"frequency_cm-1": 285, "symmetry": "B2u", "allowed_in": "neither Raman nor infrared", "gruneisen_parameter": null, "slope_cm-1_per_GPa": null, "kinetic_energy_and_motion": "Mg 100%"}], "bulk_modulus_GPa": 50, "percent_change_of_axes_for_1_percent_of_volume": {"a": 0.34, "c": 0.31}}, "ground_state": {"method": "r²SCAN", "program": "dft", "energy_above_hull_meV_per_atom": 28, "magnetic_order": "none"}, "notes_on_the_results": {"notes": ["If it's really a metal, free electrons largely hide the infrared lines.", "An imaginary frequency means that in r²SCAN the crystal would distort along that vibration. Moving the atoms along the vibration at 84i cm⁻¹ would lower the space group to P-3m1.", "No shift counts as a value, since the structure is unstable as calculated.", "Its harmonic spectrum, by frozen waves, has a mode of 92i cm⁻¹ at Γ, so the crystal may distort at 0 K, and all of this is for the undistorted structure.", "The remaining notes are on the crystal's structure and ground state.", "Another structure of this formula, one from the Materials Project in space group P6_3/mmc too but with its atoms arranged differently, lies 14 meV per atom below the crystal."]}, "run_times": {"this_property": ["r²SCAN relaxation in a fixed cell, 7 runs (8 atoms, 600 k-points): from 6 s (1 step) to 14 s (2 steps) on 16 vCPUs (Intel Xeon), summing to 59 s.", "r²SCAN DFPT Γ-point phonons with their ground state, 3 runs (8 atoms, 600 k-points): 3.2 to 3.6 min each on 16 vCPUs (Intel Xeon), summing to 10 min.", "Together these used 3.0 vCPU-hours."]}}